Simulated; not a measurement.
{"material": "amorphous Sc₀.₈Hf₀.₂O₀.₉₇N₀.₄₂ on 4H-SiC", "family": "amorphous insulators on GaN and silicon carbide", "design": {"channel": "4H-SiC", "host": "Sc", "guest": "Hf", "share": 0.2, "nitrogen": 0.3}, "what": "one cell of amorphous Sc₀.₈Hf₀.₂O₀.₉₇N₀.₄₂", "formula": "Hf9Sc36N18O45", "method": "Quenched from the melt with the learned potential PET-MAD, which also gave the vibrations, and relaxed with its cell in r²SCAN (our DFT code). The gap with vibrations is from one snapshot, so its difference from the gap at rest is noisy. A gap is at Γ. It passes over one filled level for every 20 anions, and up to as many empty ones that are spread over fewer than ten atoms. The optical permittivity is from r²SCAN in VASP.", "check_against_measurements": {"summary": "Barriers for holes were compared with 18 photoemission values from three groups, mostly of simple oxides on GaN. A change of insulator within one group's values was 0.63 eV off, against 1.03 eV for predicting no change, but among the metal oxides alone it was hardly better than predicting no change. Barriers for electrons failed the same check (1.6 eV off, no better than no change), and oxynitrides, the interface's own dipole and the other properties are unchecked.", "properties": {"barrier for holes": {"bar": "missed, with an error in a change of 0.63 eV, where 0.5 was allowed and predicting no change gives 1.03", "least_change_taken_as_resolved": "0.65 eV"}}, "failed": {"barrier for electrons": "an error in a change of 1.63 eV, against a bar of 0.50 and 1.60 for predicting no change"}}, "known_limit": "Against 12 measured cases on GaN and SiC, ten of this method's conduction edges were within about 0.8 eV, as often high as low. MgO's was about 3 eV too low, and that of an oxide of Al and Ti 1.5 eV too high. So a change in the barrier for electrons between insulators was no better than predicting none.", "caveats": ["By our own rule, a cell is partly crystallised if its cations' strongest Bragg peak is over half a perfect crystal's. Glassy ones have 0.15 to 0.4 of it, and some lie between.", "The hybrid's gaps of these glasses can miss those of real films by about 2 eV either way. Silica's is 9.9 eV against a measured 8.9 (Afanas'ev and Stesmans, 2000), and MgO's barriers on GaN are 2.3 eV for holes and 0.1 for electrons, against a measured 1.2 and 2.8 (Supardan and colleagues, 2019)."], "quench_ps": 13.8, "partly_crystallised": false, "gap_ev": {"r2scan": 3.086, "hse06": 4.0, "dielectric_dependent_pbe0": 4.31, "dielectric_dependent_pbe0_with_vibrations": 4.019}, "cations": {"Hf": {"anions_around": 5.444, "median_bond_angstrom": 2.092}, "Sc": {"anions_around": 5.75, "median_bond_angstrom": 2.139}}, "largest_force_left_ev_angstrom": 0.029, "structure_from_learned_potential": {"lattice_angstrom": [[11.207, 0.0, 0.0], [0.0, 11.207, 0.0], [0.0, 0.0, 11.207]], "sites_fractional": [["Sc", 0.0166, 0.6253, 0.2132], ["O", 0.0133, 0.6384, 0.0083], ["N", 0.8446, 0.4063, 0.5379], ["Sc", 0.7925, 0.7099, 0.3514], ["Sc", 0.5782, 0.1141, 0.987], ["Sc", 0.3587, 0.0519, 0.8351], ["O", 0.0761, 0.4214, 0.5941], ["Sc", 0.6092, 0.0447, 0.3715], ["Sc", 0.1321, 0.3559, 0.2106], ["O", 0.4682, 0.9328, 0.4734], ["Hf", 0.9445, 0.3036, 0.6554], ["N", 0.3848, 0.1942, 0.0105], ["Sc", 0.6767, 0.3325, 0.5676], ["Sc", 0.8058, 0.4712, 0.1049], ["Sc", 0.4173, 0.1723, 0.2079], ["Sc", 0.9461, 0.567, 0.5669], ["Sc", 0.1474, 0.0747, 0.6723], ["Sc", 0.2393, 0.3552, 0.647], ["Sc", 0.4862, 0.5428, 0.5796], ["O", 0.8942, 0.1039, 0.0885], ["O", 0.4897, 0.9633, 0.941], ["N", 0.8072, 0.0828, 0.3254], ["O", 0.616, 0.5105, 0.102], ["Sc", 0.2104, 0.0775, 0.0656], ["O", 0.4242, 0.6549, 0.7165], ["O", 0.939, 0.5807, 0.3797], ["Hf", 0.9702, 0.2175, 0.9614], ["N", 0.247, 0.2071, 0.7804], ["O", 0.737, 0.7973, 0.0096], ["N", 0.6006, 0.1258, 0.1701], ["N", 0.4504, 0.3606, 0.2332], ["O", 0.5553, 0.4291, 0.457], ["O", 0.8223, 0.3082, 0.0222], ["O", 0.497, 0.1306, 0.7448], ["Sc", 0.8957, 0.9782, 0.7856], ["O", 0.1944, 0.7196, 0.8479], ["O", 0.0011, 0.1583, 0.5616], ["N", 0.6119, 0.2802, 0.9217], ["O", 0.4498, 0.157, 0.391], ["Sc", 0.6021, 0.5925, 0.8336], ["O", 0.2509, 0.7654, 0.1093], ["Sc", 0.0813, 0.766, 0.7231], ["N", 0.6515, 0.1401, 0.5225], ["Sc", 0.6215, 0.8565, 0.8761], ["Sc", 0.4009, 0.8495, 0.0557], ["Sc", 0.524, 0.7757, 0.3757], ["N", 0.1257, 0.2657, 0.0393], ["Sc", 0.3341, 0.6016, 0.8623], ["O", 0.9165, 0.8241, 0.3035], ["Hf", 0.6271, 0.694, 0.1119], ["O", 0.1727, 0.5184, 0.2862], ["O", 0.1039, 0.6818, 0.5584], ["Hf", 0.2647, 0.3142, 0.9224], ["O", 0.5771, 0.6943, 0.5427], ["O", 0.5142, 0.8138, 0.1927], ["Sc", 0.8998, 0.4032, 0.3556], ["N", 0.5091, 0.7095, 0.9605], ["O", 0.9754, 0.4561, 0.1755], ["O", 0.2471, 0.9543, 0.9416], ["O", 0.1321, 0.7448, 0.3369], ["N", 0.2063, 0.4649, 0.813], ["N", 0.3088, 0.9661, 0.6719], ["Sc", 0.0187, 0.8288, 0.4585], ["N", 0.4179, 0.4401, 0.9068], ["N", 0.6171, 0.4462, 0.7168], ["O", 0.8617, 0.7327, 0.5316], ["O", 0.7647, 0.5375, 0.9199], ["O", 0.6824, 0.8586, 0.4064], ["Sc", 0.7089, 0.8061, 0.5989], ["Sc", 0.1255, 0.8199, 0.9911], ["Sc", 0.2018, 0.8852, 0.2453], ["Sc", 0.8307, 0.0963, 0.5027], ["N", 0.7776, 0.235, 0.707], ["O", 0.0822, 0.9856, 0.3712], ["Hf", 0.2172, 0.6121, 0.4334], ["Sc", 0.5046, 0.3712, 0.048], ["O", 0.7268, 0.0125, 0.8649], ["Hf", 0.0473, 0.5153, 0.8676], ["O", 0.3604, 0.7155, 0.4615], ["Hf", 0.7513, 0.3609, 0.8438], ["O", 0.7194, 0.729, 0.7771], ["O", 0.8006, 0.9674, 0.6313], ["O", 0.6219, 0.6415, 0.3014], ["Hf", 0.7669, 0.1946, 0.1878], ["Sc", 0.4143, 0.115, 0.5677], ["O", 0.3289, 0.0002, 0.181], ["Sc", 0.8539, 0.7037, 0.9116], ["O", 0.0086, 0.1076, 0.8194], ["N", 0.7536, 0.3669, 0.258], ["Sc", 0.1224, 0.1592, 0.4042], ["O", 0.0434, 0.9183, 0.6376], ["O", 0.2358, 0.181, 0.5401], ["O", 0.9653, 0.6221, 0.7508], ["O", 0.2429, 0.2323, 0.2881], ["Sc", 0.3925, 0.3322, 0.4061], ["O", 0.9733, 0.8381, 0.8641], ["O", 0.5684, 0.8943, 0.6971], ["O", 0.0163, 0.2743, 0.3232], ["Sc", 0.4916, 0.3162, 0.7811], ["Sc", 0.6623, 0.0813, 0.702], ["Hf", 0.4195, 0.8328, 0.6166], ["N", 0.0887, 0.9483, 0.1227], ["N", 0.952, 0.3639, 0.8356], ["O", 0.3127, 0.4768, 0.5102], ["Sc", 0.5966, 0.458, 0.284], ["O", 0.8157, 0.6425, 0.1739], ["O", 0.4215, 0.3058, 0.6071], ["Sc", 0.942, 0.9846, 0.2274]]}, "structure_after_r2scan": {"lattice_angstrom": [[11.483, -0.108, 0.051], [-0.108, 10.988, -0.208], [0.051, -0.208, 11.157]], "sites_fractional": [["Sc", 0.0194, 0.6235, 0.213], ["O", 0.014, 0.6373, 0.012], ["N", 0.8516, 0.4037, 0.5355], ["Sc", 0.7934, 0.7092, 0.3509], ["Sc", 0.5864, 0.1131, 0.9773], ["Sc", 0.355, 0.0493, 0.8397], ["O", 0.0765, 0.4254, 0.6053], ["Sc", 0.6108, 0.0444, 0.3733], ["Sc", 0.1279, 0.3498, 0.2074], ["O", 0.4751, 0.9396, 0.4802], ["Hf", 0.948, 0.3047, 0.6578], ["N", 0.3799, 0.1965, 0.0104], ["Sc", 0.6835, 0.3379, 0.5672], ["Sc", 0.809, 0.4694, 0.1005], ["Sc", 0.4209, 0.1632, 0.2129], ["Sc", 0.9476, 0.5685, 0.5644], ["Sc", 0.1425, 0.0735, 0.6717], ["Sc", 0.2382, 0.3609, 0.6461], ["Sc", 0.4974, 0.5383, 0.6014], ["O", 0.9009, 0.1019, 0.0894], ["O", 0.4881, 0.9623, 0.9373], ["N", 0.8062, 0.0845, 0.3229], ["O", 0.6099, 0.5104, 0.0913], ["Sc", 0.211, 0.0881, 0.0832], ["O", 0.3956, 0.6594, 0.7036], ["O", 0.939, 0.5793, 0.3751], ["Hf", 0.9694, 0.2145, 0.9574], ["N", 0.249, 0.2045, 0.7769], ["O", 0.7373, 0.8035, 0.0134], ["N", 0.6004, 0.1226, 0.1633], ["N", 0.4499, 0.359, 0.2408], ["O", 0.5624, 0.4321, 0.4595], ["O", 0.8153, 0.2964, 0.0143], ["O", 0.4928, 0.128, 0.738], ["Sc", 0.885, 0.9606, 0.7796], ["O", 0.1851, 0.7078, 0.8499], ["O", 0.0044, 0.1584, 0.561], ["N", 0.6073, 0.29, 0.9197], ["O", 0.446, 0.1571, 0.3928], ["Sc", 0.5809, 0.5431, 0.8996], ["O", 0.2572, 0.7647, 0.1049], ["Sc", 0.0859, 0.77, 0.7233], ["N", 0.6529, 0.148, 0.5192], ["Sc", 0.6246, 0.852, 0.874], ["Sc", 0.4055, 0.8565, 0.0637], ["Sc", 0.5252, 0.7748, 0.3776], ["N", 0.1246, 0.2607, 0.0329], ["Sc", 0.3302, 0.6082, 0.8604], ["O", 0.9177, 0.8222, 0.3026], ["Hf", 0.6322, 0.7012, 0.1163], ["O", 0.1725, 0.5166, 0.2787], ["O", 0.1046, 0.6824, 0.5533], ["Hf", 0.2601, 0.314, 0.9212], ["O", 0.5683, 0.6951, 0.5447], ["O", 0.5199, 0.8184, 0.1978], ["Sc", 0.8987, 0.3997, 0.3497], ["N", 0.5174, 0.7086, 0.9613], ["O", 0.9733, 0.4473, 0.1707], ["O", 0.2448, 0.959, 0.9452], ["O", 0.1283, 0.7412, 0.3317], ["N", 0.2116, 0.4626, 0.8173], ["N", 0.3021, 0.96, 0.6697], ["Sc", 0.0171, 0.8272, 0.4581], ["N", 0.4185, 0.4459, 0.9133], ["N", 0.6134, 0.4493, 0.7226], ["O", 0.8578, 0.7294, 0.5284], ["O", 0.769, 0.5395, 0.9216], ["O", 0.6834, 0.8585, 0.4095], ["Sc", 0.709, 0.8075, 0.5985], ["Sc", 0.129, 0.8244, 0.9932], ["Sc", 0.2067, 0.8824, 0.2489], ["Sc", 0.8307, 0.1054, 0.5018], ["N", 0.7796, 0.2374, 0.7008], ["O", 0.0816, 0.9827, 0.3765], ["Hf", 0.2204, 0.6144, 0.4282], ["Sc", 0.4901, 0.3569, 0.0541], ["O", 0.7175, 0.0246, 0.8651], ["Hf", 0.053, 0.5243, 0.8625], ["O", 0.3548, 0.7301, 0.4466], ["Hf", 0.7534, 0.3581, 0.8429], ["O", 0.7682, 0.7856, 0.775], ["O", 0.7952, 0.9752, 0.6225], ["O", 0.624, 0.6415, 0.3006], ["Hf", 0.7657, 0.1886, 0.1816], ["Sc", 0.4047, 0.1091, 0.5676], ["O", 0.3373, 0.9926, 0.1823], ["Sc", 0.8574, 0.712, 0.9118], ["O", 0.9967, 0.1051, 0.8117], ["N", 0.7524, 0.3671, 0.2517], ["Sc", 0.1246, 0.1582, 0.4029], ["O", 0.0334, 0.9154, 0.6373], ["O", 0.2363, 0.181, 0.5375], ["O", 0.968, 0.6265, 0.7483], ["O", 0.2282, 0.201, 0.2558], ["Sc", 0.4076, 0.3394, 0.4185], ["O", 0.9851, 0.8445, 0.8712], ["O", 0.5677, 0.8877, 0.6999], ["O", 0.0224, 0.2773, 0.3307], ["Sc", 0.4874, 0.313, 0.7799], ["Sc", 0.6583, 0.0811, 0.6959], ["Hf", 0.4174, 0.8277, 0.6155], ["N", 0.0949, 0.949, 0.1324], ["N", 0.9538, 0.3682, 0.8401], ["O", 0.3085, 0.4777, 0.5042], ["Sc", 0.5995, 0.4568, 0.2818], ["O", 0.8125, 0.6418, 0.1714], ["O", 0.4181, 0.3178, 0.6115], ["Sc", 0.945, 0.9842, 0.2283]]}, "run_times": ["r²SCAN and HSE06 on the channel's crystal in our DFT code (8 atoms): 8 s on 16 vCPUs (Intel Xeon).", "melt, quench and vibrations of the glass with PET-MAD, 6 runs (108 atoms): 2,408 to 2,634 s each on 4 vCPUs (AMD EPYC).", "r²SCAN relaxation of the glass in our DFT code, 6 runs (108 atoms): 141 to 723 s each on 16 vCPUs (AMD EPYC, Intel Xeon).", "levels of the glass in our DFT code, once with HSE06 and twice with dielectric-dependent PBE0, 6 runs (108 atoms): 315 to 1,422 s each on 16 vCPUs (AMD EPYC, Intel Xeon).", "melt and quench of the insulator on the channel with PET-MAD, 10 runs (286 atoms): 1,500 to 2,604 s each on 16 vCPUs (AMD EPYC).", "r²SCAN relaxation of the stack in our DFT code, 10 runs (382 atoms): 247 to 513 s each on 16 vCPUs (AMD EPYC, Intel Xeon)."]}